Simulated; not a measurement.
{"formula": "ZrTiCo", "space_group": "Imma", "property": "plasma frequency and Fermi velocity", "method": {"name": "r²SCAN", "program": "The DFT code and BoltzTraP2 26.3.1", "known_error": "In our tests on 28 metals, its plasma frequencies missed the measured ones by 13% in the median and were mostly too high, most of all in the magnets Fe and FeSn, at 1.7 and 2.6 times the measured."}, "notes": ["BoltzTraP2 interpolated the bands from 200 irreducible k-points. The sums over the Fermi surface are at 300 K, without spin–orbit coupling. The plasma frequency is Drude's, unscreened. All electrons are taken to have one mean free path λ, which isn't calculated. Correlations that make electrons heavier are left out.", "These are the figures of the magnetic order that is given, and can change much with that order.", "The remaining notes are on the crystal's structure and ground state.", "r²SCAN puts the magnetic metals Cr, Fe and Co too low in energy beside many of their compounds, so one that has been made can seem unstable, most of all where that element is among its competing phases."], "caution": "The crystal's structure or ground state is in some doubt; see the notes after the results.", "structure": {"cell": {"a": 5.31, "b": 5.46, "c": 6.674}, "sites": [["Zr", "4e", 0, 0.25, 0.609], ["Ti", "4a", 0, 0, 0], ["Co", "4c", 0.25, 0.25, 0.25]], "relaxed_in": "r²SCAN", "starting_structure": "a calculated one from the Alexandria database"}, "values": {"plasma_frequency_eV": 3.2, "rms_fermi_velocity_1e5_m_per_s": 3.03, "resistivity_times_mean_free_path_1e-16_ohm_m2": 15.2, "lowest_plasma_frequency_eV": 3.12, "highest_plasma_frequency_eV": 3.34, "resistivity_times_mean_free_path_along_best_axis_1e-16_ohm_m2": 13.6, "resistivity_times_mean_free_path_along_worst_axis_1e-16_ohm_m2": 16.2}, "ground_state": {"method": "r²SCAN", "program": "dft", "energy_above_hull_meV_per_atom": 62, "magnetic_order": "antiferromagnetic", "kind_of_order_is_decided_in_this_method": false}, "notes_on_the_results": {"notes": ["The plasma frequency is 3.34 eV along c, 3.12 along a and 3.12 along b, with a root mean square of 3.20. On their own k-mesh, these sums have 0.69 states per eV and atom at the Fermi level.", "The resistivity times λ is 13.6 × 10⁻¹⁶ Ω m² along c, 16.0 along a and 16.2 along b, with a harmonic mean of 15.2.", "The remaining notes are on the crystal's structure and ground state.", "The magnetic order is undecided, since the lowest states are too close to rank with confidence. DFT often gives a metal weak moments that the real one lacks, so this one's may not be real."]}, "run_times": {"this_property": ["r²SCAN single point with band energies, 3 runs (12 atoms, 504 k-points, spin-polarised): from 37 s (bands at 75 k-points) to 52 s (bands at 320 k-points) on 16 vCPUs, summing to 2.1 min.", "BoltzTraP2, band interpolation and Boltzmann transport, 2 runs (12 atoms, 24 bands): 6 s (75 irreducible k-points) and 7 s (200 irreducible k-points) on 4 vCPUs (AMD EPYC).", "Together these used 35 vCPU-minutes."]}}